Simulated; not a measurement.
{"subject": "A step of wet etching: the Si–C bond of Si(OH)₃–CH₂OH, attacked in water by water, with 3 further water molecules", "context": "The cluster is a free molecule that stands for one site of a low-k film, as made or after a plasma, with no lattice to hold it. The etchant is met in rinses and every aqueous bath. Clusters and etchants are crossed systematically, so this needn't be a workable etch, and one step's rate isn't a film's etch rate.", "cluster_smiles": "O[Si:1](O)(O)[CH2:2]O", "etchant_smiles": "[OH2:3]", "numbered_atoms": "1 is the centre, 2 leaves it, and 3 or an atom like it attacks. Protons on N, O, S and halogens are free to move, so the names are of the starting forms.", "total_charge": 0, "method": {"search": "A learned potential (OrbMol-v2), with a correction for the solvent that we fitted to DFT, searched at random for the complexes, intermediates and saddles, with protons passing directly or by way of the other molecules. It kept only paths on which the named etchant breaks the named bond, though a water may bind the centre too, and which leave the cluster's other bonds whole. So an attack by another of the molecules, on another bond or on a capping group may be faster. Most of that search ran on a quicker network that we taught to copy the potential, which then refined the lowest. All structures are closed shells, so no path by way of radicals, or of the solid's own electrons and holes, was searched.", "structures_and_vibrations": "B3LYP-D4 in PySCF, in a C-PCM continuum of water with SMD's radii (but at least 2 Å for metals), then converged the lowest candidates, followed each saddle downhill to both its ends by relaxations in short steps, and gave the vibrations, by differences of its forces. Its basis is def2-SVP on H to F, and def2-TZVP on heavier atoms without the main groups' f functions, with diffuse functions on N, chalcogens and halogens. Every structure, vibration and energy here is from DFT or beyond. ", "energies": "Final energies are single points by PySCF, in the def2-TZVPD basis with density fitting, in SMD's continuum of water at 25 °C, with SMD18's radii for Br and I and at least 2 Å for each metal. Elements past Kr have def2's scalar-relativistic core potentials, and there is no other relativity, no spin–orbit coupling and no counterpoise correction. The second continuum is C-PCM, with 1.2 times the van der Waals radii (1.32 Å for H, and at least 2.4 Å for metals) and no surface tensions. The values in a vacuum are on the same structures. There most ions with two or more negative charges don't bind their last electrons, which only the basis holds in. CCSD(T) is a composite estimate of its basis limit in a vacuum, with ωB97M-V's solvation energy added: Hartree–Fock in quadruple zeta, MP2's correlation extrapolated from triple and quadruple zeta (both by PySCF), and Psi4's DLPNO-CCSD(T) less its local MP2 in triple zeta, with its normal cut-offs, but for a tight one on pairs and looser ones on triples. The bases are jun-cc-pV(n+d)Z for H, B to F and Al to Cl, cc-pwCVnZ for the d block, and aug-cc-pwCVnZ less its highest diffuse shell for the heavier p block, with core potentials from Cu on. The d block's outer cores and the heavier p block's d shells are correlated, and other cores are frozen. On 14 small reactions of ours, the local approximation was 0.014 eV (0.6% of their mean size) from canonical CCSD(T) on average, and at most 0.04 eV (3%), and bound every complex a little too weakly.", "charges_and_bond_orders": "Charges, Wiberg's bond orders (both in intrinsic atomic orbitals) and frontier levels are ωB97M-V's in SMD. Atoms are numbered by their lines in that point's own structure, and angles are in degrees.", "free_energies": "A free energy adds to each method's energy the zero-point and thermal terms of a rigid rotor and harmonic oscillator, with Grimme's free-rotor entropy for soft modes, at 1 mol/L. Each state is the lowest arrangement that was found for it, with no symmetry number or entropy of conformers, so values are for one bond. Changes of conformer and of hydrogen bonds, the moves of protons away from an intermediate's centre or within the reactants' and products' complexes, and a metal's uptake of water are all taken to be fast.", "barriers_and_rates": "The barrier is the largest rise in free energy along the path, from the separate reactants, their complex, or any intermediate that is reached before that rise's top. B3LYP-D4, with estimated thermal terms, judges which minima off the path are so reached. But where such a minimum seemed deep enough to raise the barrier, and its way in lay within about 30 kJ/mol of that top, ωB97M-V at 25 °C settles it for all methods. Every method's barrier is along the path that is lowest by ωB97M-V, which needn't be its own lowest. Rates are Eyring's, with no tunnelling or recrossing. The continuum is that of pure water at 25 °C at every temperature, which is a rough stand-in for a hot or concentrated bath, and its own entropy is counted in the energy. Bringing molecules together costs a gas's entropy here, so a barrier from the separate reactants probably grows too fast with temperature, by roughly 15 kJ/mol in 100 K, and these rates give no reliable activation energy."}, "known_errors": "These calculations missed their check against measurements, in every method. On 31 measured rates of molecules in water, ωB97M-V's barriers are 13 kJ/mol (17%) off on average, which is over a hundredfold in rate. It orders 49 of 53 clearly different pairs of molecules' rates rightly, but its differences are about as far off as the measured ones are large. Against 19 etch rates of Si, Ge and their compounds, each taken as one site's barrier, it's 27 kJ/mol (30%) off, and orders only 16 of 21 clear pairs rightly, so it doesn't predict selectivities. Its 22 activation energies are 30 kJ/mol (51%) too low on average. No molecule tested an oxidation, fluoride's attack on Si, or any bond of Si or Ge but Si–O, and nothing tested HfO₂, ZrO₂, a low-k film or any III–V compound but AlN. In our own tests, three new searches in place of the one, with an earlier and less thorough way of following them up, moved 102 barriers by 4 kJ/mol (6%) on average, 13 of them by over 10, and by at most 26. Converging and vibrating the structures again in a triple-zeta basis on every atom moved 21 smaller cases' barriers by 1.2 kJ/mol (1.4%) on average, and by at most 4. The forces leave out the grid's response. Adding it, on a finer grid, moved 34 structures' free energies by 0.3 kJ/mol on average (0.4% of a typical barrier), and by at most 3.", "separate_reactants": {"about": "The zero of every level is the cluster alone at 1 mol/L, and the etchant together with its waters at 13.8 mol/L, which is pure water's 55.3 shared among such clusters, each in the continuum.", "cluster": {"centre": "Si3", "centre's_charge": 1.87, "centre's_neighbours": [{"atoms": "Si3–C2", "group": "CH₂(O), which leaves", "length_ang": 1.866, "bond_order": 0.75, "charge": -0.49}, {"atoms": "Si3–O4", "group": "OH", "length_ang": 1.641, "bond_order": 0.76, "charge": -0.91, "hydrogen_bonds_accepted": 0, "angle_from_the_leaving_atom": 107}, {"atoms": "Si3–O5", "group": "OH", "length_ang": 1.642, "bond_order": 0.74, "charge": -0.92, "hydrogen_bonds_accepted": 0, "angle_from_the_leaving_atom": 112}, {"atoms": "Si3–O6", "group": "OH", "length_ang": 1.647, "bond_order": 0.75, "charge": -0.92, "hydrogen_bonds_accepted": 0, "angle_from_the_leaving_atom": 112}], "highest_filled_eV": -10.588, "lowest_empty_eV": 0.707}, "etchant_with_its_waters": {"molecules": "4 H₂O", "highest_filled_eV": -11.552}}, "mechanism": "associative: the centre takes a new group, and the bond breaks afterwards", "lowest_path_found": [{"point": "the reactants' complex", "molecules": "SiCH₆O₄ + 4 H₂O", "free_energy_at_25_C_kJ_per_mol": {"ωB97M-V": 12.3, "PBE0-D3(BJ)": 7.1, "r²SCAN-D4": 5.0, "LC-ωPBE-D3(BJ)": 14.4, "CCSD(T)": 13.2, "ωB97M-V in C-PCM": 12.4}, "energy_without_thermal_terms_by_ωB97M-V_kJ_per_mol": -44.9, "centre": "Si2", "centre's_charge": 1.85, "centre's_neighbours": [{"atoms": "Si2–C5", "group": "CH₂(O), which leaves", "length_ang": 1.878, "bond_order": 0.73, "charge": -0.49}, {"atoms": "Si2–O1", "group": "OH", "length_ang": 1.638, "bond_order": 0.77, "charge": -0.94, "hydrogen_bonds_accepted": 0, "angle_from_the_leaving_atom": 112}, {"atoms": "Si2–O3", "group": "OH", "length_ang": 1.644, "bond_order": 0.75, "charge": -0.92, "hydrogen_bonds_accepted": 0, "angle_from_the_leaving_atom": 102}, {"atoms": "Si2–O4", "group": "OH", "length_ang": 1.636, "bond_order": 0.78, "charge": -0.94, "hydrogen_bonds_accepted": 0, "angle_from_the_leaving_atom": 113}]}, {"point": "saddle 1", "what": "Between the two ends of its descents, Si2–O8 forms, H17 moves from O7 to O9 and H20 moves from O8 to O7.", "unstable_mode_per_cm": "672i", "that_mode_mostly_changes": ["O9–H17", "O7–H17"], "free_energy_at_25_C_kJ_per_mol": {"ωB97M-V": 84.3, "PBE0-D3(BJ)": 74.9, "r²SCAN-D4": 64.3, "LC-ωPBE-D3(BJ)": 81.3, "CCSD(T)": 94.5, "ωB97M-V in C-PCM": 88.0}, "energy_without_thermal_terms_by_ωB97M-V_kJ_per_mol": 23.5, "note": "By ωB97M-V, with the thermal terms, it lies under a neighbouring minimum, and so is no barrier from that side.", "centre": "Si2", "centre's_charge": 1.76, "centre's_neighbours": [{"atoms": "Si2–C5", "group": "CH₂(O), which leaves", "length_ang": 1.907, "bond_order": 0.71, "charge": -0.48}, {"atoms": "Si2–O1", "group": "OH", "length_ang": 1.787, "bond_order": 0.54, "charge": -0.94, "hydrogen_bonds_accepted": 1, "angle_from_the_leaving_atom": 92}, {"atoms": "Si2–O3", "group": "OH", "length_ang": 1.711, "bond_order": 0.64, "charge": -0.88, "hydrogen_bonds_accepted": 1, "angle_from_the_leaving_atom": 117}, {"atoms": "Si2–O4", "group": "OH", "length_ang": 1.691, "bond_order": 0.71, "charge": -0.92, "hydrogen_bonds_accepted": 0, "angle_from_the_leaving_atom": 122}, {"atoms": "Si2–O8", "group": "OH", "length_ang": 1.826, "bond_order": 0.5, "charge": -0.87, "hydrogen_bonds_accepted": 1, "angle_from_the_leaving_atom": 88}], "other_changing_bonds": [{"atoms": "O7–H17", "length_ang": 1.186, "bond_order": 0.45}, {"atoms": "O7–H20", "length_ang": 1.053, "bond_order": 0.61}, {"atoms": "O8–H20", "length_ang": 1.468, "bond_order": 0.23}, {"atoms": "O9–H17", "length_ang": 1.238, "bond_order": 0.4}]}, {"point": "intermediate 1", "what": "an adduct", "molecules": "SiCH₇O₅⁻ + H₃O⁺ + 2 H₂O", "free_energy_at_25_C_kJ_per_mol": {"ωB97M-V": 86.5, "PBE0-D3(BJ)": 79.0, "r²SCAN-D4": 70.2, "LC-ωPBE-D3(BJ)": 85.2, "CCSD(T)": 95.1, "ωB97M-V in C-PCM": 90.3}, "energy_without_thermal_terms_by_ωB97M-V_kJ_per_mol": 17.5, "centre": "Si2", "centre's_charge": 1.76, "centre's_neighbours": [{"atoms": "Si2–C5", "group": "CH₂(O), which leaves", "length_ang": 1.908, "bond_order": 0.71, "charge": -0.48}, {"atoms": "Si2–O1", "group": "OH", "length_ang": 1.725, "bond_order": 0.62, "charge": -0.86, "hydrogen_bonds_accepted": 1, "angle_from_the_leaving_atom": 116}, {"atoms": "Si2–O3", "group": "OH", "length_ang": 1.794, "bond_order": 0.53, "charge": -0.94, "hydrogen_bonds_accepted": 1, "angle_from_the_leaving_atom": 92}, {"atoms": "Si2–O4", "group": "OH", "length_ang": 1.694, "bond_order": 0.71, "charge": -0.92, "hydrogen_bonds_accepted": 0, "angle_from_the_leaving_atom": 123}, {"atoms": "Si2–O7", "group": "OH", "length_ang": 1.795, "bond_order": 0.54, "charge": -0.9, "hydrogen_bonds_accepted": 1, "angle_from_the_leaving_atom": 89}]}, {"point": "saddle 2", "what": "Between the two ends of its descents, Si2–C5 breaks and H12 moves from O3 to C5.", "unstable_mode_per_cm": "278i", "that_mode_mostly_changes": ["C5–H12", "Si2–C5"], "free_energy_at_25_C_kJ_per_mol": {"ωB97M-V": 169.2, "PBE0-D3(BJ)": 169.9, "r²SCAN-D4": 159.7, "LC-ωPBE-D3(BJ)": 182.6, "CCSD(T)": 176.4, "ωB97M-V in C-PCM": 166.4}, "energy_without_thermal_terms_by_ωB97M-V_kJ_per_mol": 112.0, "centre": "Si2", "centre's_charge": 1.89, "centre's_neighbours": [{"atoms": "Si2–C5", "group": "CH₂(O), which leaves", "length_ang": 2.774, "bond_order": 0.19, "charge": -0.63}, {"atoms": "Si2–O1", "group": "OH", "length_ang": 1.647, "bond_order": 0.74, "charge": -0.91, "hydrogen_bonds_accepted": 0, "angle_from_the_leaving_atom": 81}, {"atoms": "Si2–O3", "group": "OH", "length_ang": 1.662, "bond_order": 0.7, "charge": -0.91, "hydrogen_bonds_accepted": 1, "angle_from_the_leaving_atom": 75}, {"atoms": "Si2–O4", "group": "OH", "length_ang": 1.663, "bond_order": 0.71, "charge": -0.93, "hydrogen_bonds_accepted": 0, "angle_from_the_leaving_atom": 173}, {"atoms": "Si2–O8", "group": "OH", "length_ang": 1.661, "bond_order": 0.69, "charge": -0.89, "hydrogen_bonds_accepted": 1, "angle_from_the_leaving_atom": 78}], "other_changing_bonds": [{"atoms": "C5–H12", "length_ang": 2.043, "bond_order": 0.08}]}, {"point": "the products' complex", "molecules": "SiH₄O₄ + CH₄O + 3 H₂O", "free_energy_at_25_C_kJ_per_mol": {"ωB97M-V": -102.3, "PBE0-D3(BJ)": -104.1, "r²SCAN-D4": -113.3, "LC-ωPBE-D3(BJ)": -98.8, "CCSD(T)": -102.6, "ωB97M-V in C-PCM": -108.4}, "energy_without_thermal_terms_by_ωB97M-V_kJ_per_mol": -153.2, "centre": "Si2", "centre's_charge": 1.95, "centre's_neighbours": [{"atoms": "Si2–C5", "group": "CH₃(O), which leaves", "length_ang": 4.28, "bond_order": 0, "charge": -0.21}, {"atoms": "Si2–O1", "group": "OH", "length_ang": 1.639, "bond_order": 0.74, "charge": -0.92, "hydrogen_bonds_accepted": 0}, {"atoms": "Si2–O3", "group": "OH", "length_ang": 1.623, "bond_order": 0.78, "charge": -0.94, "hydrogen_bonds_accepted": 0}, {"atoms": "Si2–O4", "group": "OH", "length_ang": 1.658, "bond_order": 0.69, "charge": -0.89, "hydrogen_bonds_accepted": 1}, {"atoms": "Si2–O8", "group": "OH", "length_ang": 1.622, "bond_order": 0.78, "charge": -0.95, "hydrogen_bonds_accepted": 0}]}], "barrier": {"at_25_C_kJ_per_mol": {"ωB97M-V": 169.2, "PBE0-D3(BJ)": 169.9, "r²SCAN-D4": 159.7, "LC-ωPBE-D3(BJ)": 182.6, "CCSD(T)": 176.4, "ωB97M-V in C-PCM": 166.4}, "range_over_the_methods_kJ_per_mol": 22.9, "that_range_as_percent_of_ωB97M-V's_barrier": 14, "by_ωB97M-V_it_runs": "from the separate reactants to saddle 2", "its_parts_by_ωB97M-V_kJ_per_mol": {"energy_in_a_vacuum": 98.1, "the_continuum": 14.0, "zero_point_energy": 8.9, "thermal_enthalpy": -4.4, "minus_T_times_entropy": 52.5}, "the_same_rise_by_the_structures'_B3LYP-D4_kJ_per_mol": 180.7}, "rates": [{"celsius": 25, "barrier_by_ωB97M-V_kJ_per_mol": 169.2, "log10_of_the_rate_per_second_in_pure_water": {"ωB97M-V": -16.8, "PBE0-D3(BJ)": -17.0, "r²SCAN-D4": -15.2, "LC-ωPBE-D3(BJ)": -19.2, "CCSD(T)": -18.1, "ωB97M-V in C-PCM": -16.4}}, {"celsius": 80, "barrier_by_ωB97M-V_kJ_per_mol": 179.2, "log10_of_the_rate_per_second_in_pure_water": {"ωB97M-V": -13.6, "PBE0-D3(BJ)": -13.7, "r²SCAN-D4": -12.2, "LC-ωPBE-D3(BJ)": -15.6, "CCSD(T)": -14.7, "ωB97M-V in C-PCM": -13.2}}, {"celsius": 160, "barrier_by_ωB97M-V_kJ_per_mol": 193.9, "log10_of_the_rate_per_second_in_pure_water": {"ωB97M-V": -10.4, "PBE0-D3(BJ)": -10.5, "r²SCAN-D4": -9.3, "LC-ωPBE-D3(BJ)": -12.0, "CCSD(T)": -11.3, "ωB97M-V in C-PCM": -10.1}}], "another_path": {"mechanism": "associative: the centre takes a new group, and the bond breaks afterwards", "points": ["the reactants' complex", {"point": "saddle 3", "what": "Between the two ends of its descents, Si2–O7 forms.", "unstable_mode_per_cm": "107i", "that_mode_mostly_changes": ["Si2–O7"], "free_energy_at_25_C_kJ_per_mol": {"ωB97M-V": 50.4, "PBE0-D3(BJ)": 52.7, "r²SCAN-D4": 47.6, "LC-ωPBE-D3(BJ)": 55.0, "CCSD(T)": 55.6, "ωB97M-V in C-PCM": 49.4}, "energy_without_thermal_terms_by_ωB97M-V_kJ_per_mol": -9.6, "centre": "Si2", "centre's_charge": 1.77, "centre's_neighbours": [{"atoms": "Si2–C5", "group": "CH₂(O), which leaves", "length_ang": 1.885, "bond_order": 0.77, "charge": -0.46}, {"atoms": "Si2–O1", "group": "OH", "length_ang": 1.673, "bond_order": 0.7, "charge": -0.88, "hydrogen_bonds_accepted": 1, "angle_from_the_leaving_atom": 117}, {"atoms": "Si2–O3", "group": "OH", "length_ang": 1.694, "bond_order": 0.68, "charge": -0.92, "hydrogen_bonds_accepted": 0, "angle_from_the_leaving_atom": 96}, {"atoms": "Si2–O4", "group": "OH", "length_ang": 1.662, "bond_order": 0.74, "charge": -0.91, "hydrogen_bonds_accepted": 0, "angle_from_the_leaving_atom": 120}, {"atoms": "Si2–O7", "group": "OH₂", "length_ang": 2.264, "bond_order": 0.21, "charge": -0.74, "hydrogen_bonds_accepted": 0, "angle_from_the_leaving_atom": 80}]}, {"point": "intermediate 2", "what": "an adduct", "molecules": "SiCH₈O₅ + 3 H₂O", "free_energy_at_25_C_kJ_per_mol": {"ωB97M-V": 49.9, "PBE0-D3(BJ)": 51.2, "r²SCAN-D4": 45.9, "LC-ωPBE-D3(BJ)": 53.3, "CCSD(T)": 55.3, "ωB97M-V in C-PCM": 49.2}, "energy_without_thermal_terms_by_ωB97M-V_kJ_per_mol": -11.1, "centre": "Si2", "centre's_charge": 1.77, "centre's_neighbours": [{"atoms": "Si2–C5", "group": "CH₂(O), which leaves", "length_ang": 1.89, "bond_order": 0.75, "charge": -0.47}, {"atoms": "Si2–O1", "group": "OH", "length_ang": 1.68, "bond_order": 0.69, "charge": -0.89, "hydrogen_bonds_accepted": 1, "angle_from_the_leaving_atom": 118}, {"atoms": "Si2–O3", "group": "OH", "length_ang": 1.712, "bond_order": 0.65, "charge": -0.93, "hydrogen_bonds_accepted": 0, "angle_from_the_leaving_atom": 94}, {"atoms": "Si2–O4", "group": "OH", "length_ang": 1.669, "bond_order": 0.73, "charge": -0.91, "hydrogen_bonds_accepted": 0, "angle_from_the_leaving_atom": 122}, {"atoms": "Si2–O7", "group": "OH₂", "length_ang": 2.109, "bond_order": 0.27, "charge": -0.72, "hydrogen_bonds_accepted": 0, "angle_from_the_leaving_atom": 82}]}, {"point": "saddle 4", "what": "Between the two ends of its descents, Si2–C5 breaks, H12 moves from O3 to C5 and H16 moves from O1 to O6.", "unstable_mode_per_cm": "251i", "that_mode_mostly_changes": ["Si2–C5", "C5–H12"], "free_energy_at_25_C_kJ_per_mol": {"ωB97M-V": 169.3, "PBE0-D3(BJ)": 170.3, "r²SCAN-D4": 160.4, "LC-ωPBE-D3(BJ)": 183.0, "CCSD(T)": 176.5, "ωB97M-V in C-PCM": 166.4}, "energy_without_thermal_terms_by_ωB97M-V_kJ_per_mol": 112.0, "centre": "Si2", "centre's_charge": 1.89, "centre's_neighbours": [{"atoms": "Si2–C5", "group": "CH₂(O), which leaves", "length_ang": 2.783, "bond_order": 0.18, "charge": -0.63}, {"atoms": "Si2–O1", "group": "OH", "length_ang": 1.655, "bond_order": 0.7, "charge": -0.89, "hydrogen_bonds_accepted": 1, "angle_from_the_leaving_atom": 78}, {"atoms": "Si2–O3", "group": "OH", "length_ang": 1.666, "bond_order": 0.69, "charge": -0.9, "hydrogen_bonds_accepted": 1, "angle_from_the_leaving_atom": 75}, {"atoms": "Si2–O4", "group": "OH", "length_ang": 1.647, "bond_order": 0.74, "charge": -0.92, "hydrogen_bonds_accepted": 0, "angle_from_the_leaving_atom": 80}, {"atoms": "Si2–O8", "group": "OH", "length_ang": 1.662, "bond_order": 0.71, "charge": -0.93, "hydrogen_bonds_accepted": 0, "angle_from_the_leaving_atom": 176}], "other_changing_bonds": [{"atoms": "C5–H12", "length_ang": 2.101, "bond_order": 0.06}]}, "the products' complex"], "barrier_at_25_C_kJ_per_mol": {"ωB97M-V": 169.3, "PBE0-D3(BJ)": 170.3, "r²SCAN-D4": 160.4, "LC-ωPBE-D3(BJ)": 183.0, "CCSD(T)": 176.5, "ωB97M-V in C-PCM": 166.4}}, "net_reaction": {"about": "That bond's reaction with the neutral reagent, between separate molecules in the continuum with no explicit water, each at 1 mol/L but for water, which is pure. Against eight measured equilibria, ωB97M-V's net reactions are 28 kJ/mol (109%) too favourable for the four in which HF replaces a borate's OH, and 6 (47%) off on average for the rest.", "smiles": "O + OC[Si](O)(O)O >> CO + O[Si](O)(O)O", "free_energy_at_25_C_kJ_per_mol": {"ωB97M-V": -118.3, "PBE0-D3(BJ)": -114.0, "r²SCAN-D4": -122.8, "LC-ωPBE-D3(BJ)": -114.7, "CCSD(T)": -119.9, "ωB97M-V in C-PCM": -124.0}, "energy_without_thermal_terms_by_ωB97M-V_kJ_per_mol": -108.9}, "other_saddles_or_held_points": {"about": "These are the structures' own B3LYP-D4 energies, with no thermal terms, above the reactants' complex. None is on the paths above.", "list": [{"between": ["the reactants' complex", "an adduct"], "is_a_saddle": true, "energy_kJ_per_mol": 121.0, "changing_bonds_ang": ["Si–O 2.30", "O–H 1.04", "O–H 1.49"]}, {"between": ["the reactants' complex", "the products' complex"], "is_a_saddle": true, "energy_kJ_per_mol": 207.4, "changing_bonds_ang": ["Si–C 2.22", "C–H 1.45", "O–H 1.20", "O–H 1.02", "O–H 1.55"]}]}, "starts_in_the_search": 8094, "series": ["Si(OH)₃ bound to an organic group, in which what changes is the group that leaves", "Si(OH)₃–CH₂OH with each etchant"], "structures_ang": {"the separate cluster": ["O -1.852 -0.685 -0.573", "C -0.728 0.120 -0.962", "Si 0.519 0.175 0.426", "O -0.168 1.027 1.649", "O 1.890 0.963 -0.014", "O 0.987 -1.332 0.895", "H -2.470 -0.739 -1.317", "H -1.045 1.150 -1.213", "H -0.238 -0.293 -1.863", "H 0.285 1.082 2.504", "H 2.515 0.527 -0.614", "H 0.305 -1.996 1.083"], "the reactants' complex": ["O -0.437 -1.795 -1.032", "Si -1.506 -0.554 -1.055", "O -2.915 -1.083 -1.717", "O -0.942 0.704 -1.935", "C -2.041 -0.042 0.671", "O -0.939 0.463 1.456", "O 1.470 -0.802 1.989", "O 2.165 -1.183 -0.589", "O 0.739 2.576 0.731", "O 1.632 1.366 -1.574", "H 0.534 -1.618 -0.945", "H -2.912 -1.410 -2.629", "H 0.021 0.959 -1.861", "H -2.823 0.733 0.588", "H -2.495 -0.910 1.181", "H -1.271 0.719 2.331", "H 1.307 -1.627 2.469", "H 0.575 -0.425 1.816", "H 2.046 -1.103 0.395", "H 2.889 -1.812 -0.732", "H 0.118 1.855 0.982", "H 1.359 2.640 1.474", "H 1.452 1.856 -0.735", "H 1.974 0.494 -1.278"], "saddle 1": ["O 1.467 1.117 1.769", "Si 0.056 1.281 0.685", "O 1.113 1.235 -0.660", "O -0.335 2.747 1.434", "C -0.683 -0.380 1.261", "O 0.299 -1.255 1.863", "O -1.661 -0.351 -2.197", "O -1.354 1.447 -0.462", "O 0.676 -0.954 -2.139", "O 1.006 -2.801 -0.251", "H 1.381 1.612 2.595", "H 2.040 1.261 -0.378", "H -1.172 3.134 1.142", "H -1.144 -0.926 0.425", "H -1.494 -0.182 1.988", "H 1.036 -0.655 2.111", "H -0.541 -0.742 -2.217", "H -2.234 -1.052 -1.843", "H -1.382 2.287 -0.945", "H -1.609 0.404 -1.464", "H 0.967 -0.130 -1.653", "H 0.822 -1.697 -1.477", "H 0.826 -2.285 0.580", "H 1.919 -3.115 -0.166"], "intermediate 1": ["O -0.895 1.327 -0.830", "Si 0.251 1.378 0.458", "O 1.458 2.000 -0.715", "O 0.468 2.783 1.380", "C 1.254 -0.219 0.743", "O 2.168 -0.509 -0.343", "O -1.003 0.754 1.580", "O -1.597 -1.082 -1.388", "O -2.157 -1.563 1.049", "O 0.701 -2.034 -1.996", "H -0.538 1.738 -1.633", "H 2.065 2.649 -0.335", "H -0.019 2.781 2.216", "H 1.823 -0.134 1.689", "H 0.591 -1.090 0.856", "H 2.286 0.358 -0.790", "H -1.735 1.365 1.750", "H -1.708 -0.709 1.341", "H -1.854 -1.414 -0.444", "H -1.369 -0.091 -1.233", "H -0.700 -1.528 -1.640", "H -1.643 -2.281 1.451", "H 1.324 -1.513 -1.415", "H 0.827 -2.964 -1.749"], "saddle 2": ["O 0.549 3.123 -0.126", "Si 0.199 1.682 0.591", "O -1.335 1.055 0.461", "O 0.157 2.062 2.209", "C -0.050 0.899 -2.058", "O 0.905 -0.298 -1.911", "O -1.321 -1.649 1.080", "O 1.441 0.592 0.426", "O 1.255 -1.525 2.052", "O -0.482 -2.401 -1.414", "H 0.532 3.029 -1.093", "H -1.389 0.904 -0.516", "H 0.971 2.413 2.597", "H 0.455 1.517 -2.822", "H -0.920 0.451 -2.573", "H 1.328 -0.120 -1.014", "H -1.236 -2.514 -2.013", "H -1.483 -0.683 0.965", "H 1.461 -0.154 1.092", "H -2.109 -2.010 1.514", "H 1.285 -1.326 3.000", "H 0.304 -1.688 1.850", "H -0.874 -2.203 -0.526", "H 0.357 -1.155 -1.772"], "the products' complex": ["O 3.538 0.084 1.262", "Si 2.019 -0.152 0.694", "O 2.030 0.569 -0.761", "O 1.684 -1.770 0.566", "C -1.277 2.516 0.110", "O -1.386 1.304 0.857", "O -1.967 -0.775 -0.790", "O 0.933 0.436 1.745", "O -0.871 -2.804 0.606", "O 0.032 0.071 -2.459", "H 3.755 -0.238 2.150", "H 1.280 0.398 -1.396", "H 2.244 -2.308 -0.015", "H -0.943 3.307 0.796", "H -0.541 2.418 -0.706", "H -1.692 0.581 0.257", "H -2.252 2.804 -0.318", "H -2.858 -0.990 -1.105", "H 0.043 0.763 1.417", "H 0.055 -2.469 0.652", "H -0.739 -0.233 -1.921", "H -1.175 -2.834 1.526", "H -1.647 -1.569 -0.282", "H -0.265 0.891 -2.884"], "saddle 3": ["O -0.609 0.751 -1.492", "Si -0.037 1.512 -0.116", "O 1.483 2.064 -0.622", "O -0.817 2.934 0.246", "C 0.607 0.408 1.270", "O 2.007 0.080 1.137", "O -1.991 0.762 0.746", "O -0.431 -2.072 -1.381", "O -2.405 -1.896 0.474", "O 2.020 -2.356 -0.113", "H -0.080 0.930 -2.285", "H 1.556 2.669 -1.373", "H -0.279 3.727 0.107", "H 0.434 0.910 2.239", "H 0.055 -0.542 1.303", "H 2.420 0.762 0.578", "H -2.751 1.226 0.361", "H -2.184 -0.210 0.647", "H -0.488 -1.100 -1.501", "H 0.450 -2.213 -0.959", "H -1.668 -2.096 -0.161", "H -2.173 -2.362 1.292", "H 2.768 -2.412 -0.726", "H 2.113 -1.475 0.328"], "intermediate 2": ["O -0.733 0.766 -1.471", "Si -0.133 1.505 -0.087", "O 1.334 2.136 -0.703", "O -0.893 2.927 0.341", "C 0.720 0.411 1.197", "O 2.109 0.150 0.903", "O -1.868 0.727 0.826", "O -0.454 -2.049 -1.441", "O -2.277 -1.887 0.557", "O 2.139 -2.222 -0.454", "H -0.219 0.969 -2.268", "H 1.318 2.731 -1.466", "H -0.369 3.720 0.153", "H 0.635 0.891 2.190", "H 0.216 -0.563 1.277", "H 2.411 0.853 0.299", "H -2.679 1.192 0.571", "H -2.055 -0.255 0.730", "H -0.546 -1.076 -1.540", "H 0.462 -2.169 -1.092", "H -1.592 -2.091 -0.135", "H -1.989 -2.362 1.352", "H 2.261 -2.925 0.201", "H 2.201 -1.378 0.060"], "saddle 4": ["O 1.488 0.565 0.499", "Si 0.261 1.669 0.623", "O -1.280 1.062 0.438", "O 0.598 3.113 -0.094", "C 0.105 0.924 -2.054", "O 1.033 -0.289 -1.871", "O -1.310 -1.658 1.015", "O 0.306 2.019 2.246", "O 1.230 -1.565 2.085", "O -0.398 -2.382 -1.463", "H 1.477 -0.189 1.156", "H -1.347 0.935 -0.536", "H 0.539 2.988 -1.059", "H 0.614 1.499 -2.849", "H -0.782 0.477 -2.541", "H 1.420 -0.127 -0.955", "H -1.133 -2.474 -2.089", "H -1.460 -0.689 0.909", "H -0.410 2.569 2.597", "H -2.115 -2.018 1.418", "H 1.223 -1.374 3.035", "H 0.287 -1.721 1.843", "H -0.817 -2.193 -0.585", "H 0.471 -1.141 -1.768"]}, "run_times": ["search by a learned potential (OrbMol-v2) plus a model of solvation (24 atoms): 599 s on 32 vCPUs (Intel Xeon).", "convergence of saddles, with the descents to their ends, by B3LYP-D4 in C-PCM water, in PySCF, 10 runs (24 atoms): 47 to 768 s each on 8 vCPUs (AMD EPYC, Intel Xeon).", "relaxation of the lowest candidates by B3LYP-D4 in C-PCM water, in PySCF, 4 runs (24 atoms): 250 to 373 s each on 8 vCPUs (AMD EPYC, Intel Xeon).", "vibrations by B3LYP-D4 in C-PCM water, in PySCF, 8 runs (24 atoms): 413 to 712 s each on 16 vCPUs (AMD EPYC, Intel Xeon).", "def2-TZVPD single points in PySCF, in four functionals in SMD water, and in ωB97M-V also in C-PCM and a vacuum, 15 runs (3 to 24 atoms): 18 to 788 s each on 4 vCPUs (AMD EPYC, Intel Xeon).", "search by a learned potential (OrbMol-v2) plus a model of solvation, 2 runs (12 atoms): 67 to 287 s each on 16 vCPUs (AMD EPYC, Intel Xeon).", "relaxation of the lowest candidates by B3LYP-D4 in C-PCM water, in PySCF, 5 runs (3 to 12 atoms): 15 to 149 s each on 4 vCPUs (AMD EPYC).", "vibrations by B3LYP-D4 in C-PCM water, in PySCF, 5 runs (3 to 12 atoms): 7 to 235 s each on 4 vCPUs (AMD EPYC, Intel Xeon).", "search by a learned potential (OrbMol-v2) plus a model of solvation, 3 runs (3 to 9 atoms): 10 to 208 s each on 4 vCPUs (AMD EPYC)."]}